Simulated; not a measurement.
{"formula": "VMoPd4", "space_group": "Pmmm", "property": "altermagnetism and spin splitting", "method": {"name": "r²SCAN", "program": "dft", "known_error": "Its classing of a given order agreed with a second analysis for all 137 antiferromagnets in our tests, so it is as sure as the calculated order and structure."}, "notes": ["The remaining notes are on the crystal's structure and ground state.", "r²SCAN can give a metal moments that are too large, or that the real one lacks, and can choose the wrong order."], "values": {"is_altermagnet": false, "largest_spin_moment_within_a_sphere_μB": 1.52}, "structure": {"cell": {"a": 2.745, "b": 3.883, "c": 8.223}, "sites": [["V", "1a", 0, 0, 0], ["Mo", "1h", 0.5, 0.5, 0.5], ["Pd", "2q", 0, 0, 0.334], ["Pd", "2t", 0.5, 0.5, 0.1636]], "relaxed_in": "r²SCAN", "starting_structure": "a calculated one from the Open Quantum Materials Database"}, "ground_state": {"method": "r²SCAN", "program": "dft", "energy_above_hull_meV_per_atom": 10, "magnetic_order": "antiferromagnetic"}, "notes_on_the_results": {"notes": ["In the calculated order, spins are opposed in all of the V–V pairs at 2.75 Å and in all at 3.88 Å. The real crystal's pattern can be another.", "It isn't an altermagnet, since a translation takes one spin's atoms to the other's, which makes the two spins' bands the same at every k-point. None of the orders that were searched is one."]}}